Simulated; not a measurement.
{"formula": "Cs2TlInI4", "space_group": "P2/m", "property": "effective masses", "method": {"name": "r²SCAN+rVV10 without spin–orbit coupling or phonons, as the bare bands' conductivity masses, averaged over each edge's carriers at 300 K", "program": "The DFT code and BoltzTraP2 26.3.1", "known_error": "Without spin–orbit coupling, masses in compounds of Tl, Pb, Bi, Po or At can be far off, and in our tests on two lead chalcogenides were about four times the measured ones or more."}, "notes": ["A carrier's mass is the harmonic mean over directions.", "The distance to the next band is the least at one k-point, among the states within 0.1 eV of the edge.", "Spin–orbit coupling on its heavy atoms can change the masses markedly.", "Coordinates of k are in the reciprocal axes of the conventional cell.", "The remaining notes are on the crystal's structure and ground state.", "Without spin–orbit coupling, the gap in r²SCAN+rVV10 of a halide of Tl or Pb is typically about 10% too narrow.", "With spin–orbit coupling a gap in r²SCAN+rVV10 is usually too narrow, so it needn't be nearer the real one than the gap without."], "structure": {"cell": {"a": 8.908, "b": 5.144, "c": 8.991, "beta": 109.3}, "sites": [["Cs", "1a", 0, 0, 0], ["Cs", "1e", 0.5, 0.5, 0], ["Tl", "1f", 0, 0.5, 0.5], ["In", "1g", 0.5, 0, 0.5], ["I", "2m", 0.2417, 0, 0.7225], ["I", "2n", 0.2602, 0.5, 0.2781]], "relaxed_in": "r²SCAN+rVV10", "starting_structure": "a calculated one from the Alexandria database"}, "values": {"electron_mass_mₑ": 0.48, "electron_masses_by_direction_mₑ": {"along b": 0.37, "along a": 0.38, "normal to the ab plane": 1.1}, "electron_density_of_states_mass_mₑ": 0.51, "effective_density_of_conduction_states_at_300_K_per_cm3": 9.2e+18, "conduction_bottom_at": "zone-boundary point k = (0, 0, 0.5)", "distance_to_the_next_conduction_band_eV": 0.54, "hole_mass_mₑ": 2.5, "hole_masses_by_direction_mₑ": {"at 5° from a": 1.9, "along b": 2.4, "at 5° from the normal to the ab plane": 3.8}, "hole_density_of_states_mass_mₑ": 3.3, "effective_density_of_valence_states_at_300_K_per_cm3": 1.5e+20, "valence_top_at": "zone-boundary point k = (0, 0.5, 0.5)", "distance_to_the_next_valence_band_eV": 0.53}, "ground_state": {"method": "r²SCAN+rVV10", "program": "dft", "energy_above_hull_meV_per_atom": 58, "magnetic_order": "none"}, "run_times": {"this_property": ["r²SCAN+rVV10 single point with band energies, 6 runs (8 atoms, 32 k-points): from 7 s (bands at 46 k-points) to 28 s (bands at 320 k-points) on 16 vCPUs (Intel Xeon), summing to 1.8 min.", "BoltzTraP2, band interpolation and Boltzmann transport (8 atoms, 2 bands, 638 irreducible k-points): 15 s on 4 vCPUs (AMD EPYC).", "Together these used 29 vCPU-minutes."]}}